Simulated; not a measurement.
{"formula": "TiCoGa", "space_group": "R3m", "property": "plasma frequency and Fermi velocity", "method": {"name": "r²SCAN", "program": "The DFT code and BoltzTraP2 26.3.1", "known_error": "In our tests on 28 metals, its plasma frequencies missed the measured ones by 13% in the median and were mostly too high, most of all in the magnets Fe and FeSn, at 1.7 and 2.6 times the measured."}, "notes": ["BoltzTraP2 interpolated the bands from 342 irreducible k-points. The sums over the Fermi surface are at 300 K, without spin–orbit coupling, averaged over magnetic domains. The plasma frequency is Drude's, unscreened. All electrons are taken to have one mean free path λ, which isn't calculated. Correlations that make electrons heavier are left out.", "These are the figures of the magnetic order that is given, and can change much with that order.", "The remaining notes are on the crystal's structure and ground state.", "r²SCAN puts the magnetic metals Cr, Fe and Co too low in energy beside many of their compounds, so one that has been made can seem unstable, most of all where that element is among its competing phases."], "caution": "The crystal's structure or ground state is in some doubt; see the notes after the results.", "values": {"plasma_frequency_eV": 1.9, "rms_fermi_velocity_1e5_m_per_s": 2.33, "resistivity_times_mean_free_path_1e-16_ohm_m2": 34.2, "lowest_plasma_frequency_eV": 1.29, "highest_plasma_frequency_eV": 2.14, "resistivity_times_mean_free_path_along_best_axis_1e-16_ohm_m2": 29.1, "resistivity_times_mean_free_path_along_worst_axis_1e-16_ohm_m2": 52.8}, "structure": {"cell": {"a": 4.081, "c": 17.562}, "sites": [["Ti", "3a", 0, 0, 0], ["Ti", "3a", 0, 0, 0.1699], ["Co", "3a", 0, 0, 0.3121], ["Co", "3a", 0, 0, 0.4465], ["Ga", "3a", 0, 0, 0.5846], ["Ga", "3a", 0, 0, 0.7483]], "relaxed_in": "r²SCAN", "starting_structure": "a calculated one from the Alexandria database"}, "ground_state": {"method": "r²SCAN", "program": "dft", "energy_above_hull_meV_per_atom": 91, "magnetic_order": "antiferromagnetic"}, "notes_on_the_results": {"notes": ["The plasma frequency is 2.14 eV in the ab plane and 1.29 along c, with a root mean square of 1.90. On their own k-mesh, these sums have 0.36 states per eV and atom at the Fermi level.", "The resistivity times λ is 29.1 × 10⁻¹⁶ Ω m² in the ab plane and 52.8 along c, with a harmonic mean of 34.2.", "The remaining notes are on the crystal's structure and ground state.", "Another structure of this formula, one built by analogy with a form of TiNiGa, in space group P-62m, lies 44 meV per atom below the crystal.", "DFT often gives a metal weak moments that the real one lacks, so this one's may not be real.", "In its magnetic order, a distortion strains the crystal by up to 0.3% and shifts atoms by up to 0.02 Å, which is averaged out in the structure that is given."]}, "run_times": {"this_property": ["r²SCAN single point with band energies, 3 runs (12 atoms, 648 k-points, spin-polarised): from 30 s (bands at 128 k-points) to 2.0 min (bands at 320 k-points) on 16 vCPUs, summing to 3.5 min.", "BoltzTraP2, band interpolation and Boltzmann transport, 2 runs (12 atoms, 8 bands): 5 s (128 irreducible k-points) and 5 s (342 irreducible k-points) on 4 vCPUs (AMD EPYC).", "Together these used 56 vCPU-minutes."]}}